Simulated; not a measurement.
{"formula": "CaAgGe2O6", "space_group": "C2/c", "property": "surface energy and band edges", "of": {"face": "(1 0 0)", "termination": "O, with Ge at 0.64 Å and 2 O at 2.36 Å beneath it as cut"}, "method": {"name": "r²SCAN on a slab", "program": "dft"}, "notes": ["The cut isn't flat, but goes round some atoms.", "The cut breaks 7.3 Ge–O (1.74 Å) bonds per nm², besides 7.3 Ag–O (2.92 Å) contacts, for the two new faces together.", "The slab is bare and stoichiometric. A learned potential (PET-OMat) chose its cut and starting positions, from which r²SCAN relaxed it, with its middle held.", "The remaining notes are on the crystal's structure and ground state.", "r²SCAN can choose the wrong magnetic order, or give one to a crystal that really has none."], "caution": "Some of these results are doubtful; see the notes after them.", "structure": {"cell": {"a": 10.498, "b": 9.696, "c": 5.679, "beta": 108.54}, "sites": [["Ag", "4e", 0, 0.2271, 0.25], ["Ca", "4e", 0, 0.6016, 0.25], ["Ge", "8f", 0.2013, 0.0835, 0.7215], ["O", "8f", 0.1249, 0.4154, 0.1628], ["O", "8f", 0.1257, 0.2413, 0.6181], ["O", "8f", 0.1372, 0.0279, 0.9611]], "relaxed_in": "r²SCAN", "starting_structure": "a calculated one from the Alexandria database", "slab": {"atoms": 200, "thickness_A": 24.9, "surface_cell": {"a": 11.24, "b": 11.24, "gamma": 60.7}}}, "values": {"surface_energy_J_per_m2": null, "ionisation_energy_eV": null, "electron_affinity_eV": null}, "ground_state": {"method": "r²SCAN", "program": "dft", "energy_above_hull_meV_per_atom": 67, "magnetic_order": "antiferromagnetic", "kind_of_order_is_decided_in_this_method": false}, "notes_on_the_results": {"notes": ["More than 3.5 Å below the face, neighbouring atoms move 0.5 Å against each other as the slab relaxes, so it may no longer be a piece of this crystal. So its figures are unreliable, and none is given as a value.", "The remaining notes are on the crystal's structure and ground state.", "The magnetic order is undecided, since the lowest states are too close to rank with confidence.", "The gap depends on the order: in r²SCAN and on the same k-points, another state, with a net moment of 1.0 μB per formula unit, has a gap that is 0.15 eV narrower.", "Without a U, the gap in r²SCAN of a compound with moments on an open d shell can be several times too narrow."], "on_the_method": {"known_error": "None applies, since it gives no value."}}, "run_times": {"this_property": ["The learned potential PET-OMat, first guess at the structure, which DFT may not use (40 atoms): 12 s on 4 vCPUs (Intel Xeon).", "The learned potential PET-OMat, screening and relaxations of candidate slabs, 6 runs: from 10 s (at most 96 atoms) to 27 min (at most 200 atoms, 8 faces) on 16 vCPUs (AMD EPYC), summing to 52 min.", "r²SCAN relaxation in a fixed cell, 6 runs (spin-polarised, cell with vacuum): from 92 s (80 atoms, 9 k-points, 7 steps) to 8.3 min (200 atoms, 4 k-points, 9 steps) on 16 vCPUs (AMD EPYC), summing to 21 min.", "r²SCAN single point, 11 runs (spin-polarised): from 33 s (40 atoms, 63 k-points) to 5.2 min (200 atoms, 9 k-points, cell with vacuum) on 16 vCPUs, summing to 22 min.", "r²SCAN single point with band energies, 5 runs (spin-polarised): from 15 s (40 atoms, 18 k-points, bands at 1 k-point) to 13 min (200 atoms, 9 k-points, bands at 14 k-points, cell with vacuum) on 16 vCPUs (AMD EPYC), summing to 25 min.", "HSE06 single point with band energies (40 atoms, 18 k-points, bands at 4 k-points, spin-polarised): 2.1 min on 32 vCPUs (Intel Xeon).", "HSE06 single point, 2 runs (4 k-points, spin-polarised, cell with vacuum): 3.9 min (80 atoms) and 12 min (120 atoms) on 16 vCPUs (AMD EPYC).", "Together these used 37 vCPU-hours.", "These runs were for 3 cuts of its faces together."]}}